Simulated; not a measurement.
{"formula": "GaF3", "space_group": "R-3c", "property": "the gap and the moments in a hybrid functional", "method": {"name": "a hybrid functional, starting from the crystal as relaxed in r²SCAN", "program": "dft", "settings": {"hybrid": "r2SCANh"}, "run_in": "r²SCANh", "as_run": ["The DFT code calculated the crystal as relaxed in r²SCAN, with no atom moved, in r²SCANh, which has 10% exact exchange at every range, with the rest of exchange and correlation from r²SCAN."], "in_general": "Bands and any moments are made self-consistent in the hybrid from the ground state's magnetic order, with atoms held and without spin–orbit coupling. The less a crystal screens, the more exact exchange it needs. In our tests against 125 nonmagnetic solids' measured gaps, HSE06 was mostly nearer where PBE0 gave under 5 eV, which averaged 0.5 too wide. PBE0 was nearer above. Beyond 6.5 eV both fell short. The DFT code gives the levels and the moments, and our own scripts find the band edges among them."}, "notes": ["The DFT code calculated the crystal as relaxed in r²SCAN, with no atom moved, in r²SCANh, which has 10% exact exchange at every range, with the rest of exchange and correlation from r²SCAN."], "values": {"band_gap_by_r²SCANh_in_eV": 7.38}, "structure": {"cell": {"a": 4.937, "c": 13.103}, "sites": [["Ga", "6b", 0, 0, 0], ["F", "18e", 0.3807, 0, 0.25]], "relaxed_in": "r²SCAN", "starting_structure": "a measured one from the Crystallography Open Database"}, "notes_on_the_results": {"notes": ["Band gap (r²SCANh): 7.38 eV, indirect, from a point near k = (0.11, 0.11, 0) to Γ. At their nearest, the two edges' k-points lie 0.28 Å⁻¹ apart. The least direct gap is 7.40 eV, at Γ. r²SCAN's own gap is 6.22 eV, and its least direct gap is 6.24 eV. Here k is in the reciprocal axes of the conventional cell."]}, "run_times": {"this_calculation": ["r²SCANh single point with band energies (8 atoms, 4×4×4 k-mesh, bands at 2 k-points): 22 s on 16 vCPUs (Intel Xeon)."]}}